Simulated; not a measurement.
{"series": "Exchange of F in MF5 with NH3, in the gas", "what_changes": "the central atom, M", "about": "These values are gathered from the members' own records, and the series may have further members that aren't given here. A pair of members is compared in the methods that have both. The methods disagree on it if two put it in opposite orders, each by more than any stated margin, and it's otherwise too close to tell if one is within that margin. Signs are counted likewise. A percentage is null where the mean size is within the margin. Agreement between methods doesn't show that they're right.", "quantities": [{"quantity": "the reaction's enthalpy at 298 K, in kJ/mol", "methods_and_checks": ["Single points, in Gaussian bases, on PBE0-D3(BJ) structures, with shared vibrational and spin–orbit terms. CCSD(T) is in a triple-zeta basis, with MP2's correction to quadruple zeta. A member may never have been made. The check that follows covers only the members that are marked as within it. On 30 measured exchange enthalpies (nearly all the mean, per ligand, of replacing all of a centre's halides, methyls or hydrides with HF or water), ωB97M-V is off by a mean of 5 kJ/mol (11%), and passes the marks that were set beforehand."], "members": [{"member": "NbF5", "ωB97M-V": 55.0, "PBE0-D3(BJ)": 52.5, "r²SCAN-D4": 63.0, "ωB97M(2)": 54.3, "CCSD(T)": 45.4}, {"member": "TaF5", "ωB97M-V": 52.9, "PBE0-D3(BJ)": 51.0, "r²SCAN-D4": 60.9, "ωB97M(2)": 51.3, "CCSD(T)": 52.6}, {"member": "MoF5", "ωB97M-V": -20.2, "PBE0-D3(BJ)": -25.1, "r²SCAN-D4": -13.8, "ωB97M(2)": -21.9, "CCSD(T)": -36.4}, {"member": "WF5", "ωB97M-V": -20.2, "PBE0-D3(BJ)": -25.8, "r²SCAN-D4": -16.2, "ωB97M(2)": -23.5, "CCSD(T)": -28.3}, {"member": "RuF5", "ωB97M-V": -91.5, "PBE0-D3(BJ)": -79.1, "r²SCAN-D4": -52.1, "ωB97M(2)": -99.0, "CCSD(T)": -107.9}, {"member": "IrF5", "note": "The methods disagree on the spin of IrF4(NH2): the triplet is lower in r²SCAN-D4. Every value is for the singlet.", "ωB97M-V": -134.4, "PBE0-D3(BJ)": -127.2, "r²SCAN-D4": -102.7, "ωB97M(2)": -147.5, "CCSD(T)": -158.1}], "agreement": {"margin": 4.0, "all methods": {"on_each_member's_sign": {"agree": 6, "disagree": 0}, "on_each_pair's_order": {"agree": 13, "disagree": 0, "too_close_to_tell": 2}}, "PBE0-D3(BJ) against ωB97M-V": {"on_each_member's_sign": {"agree": 6, "disagree": 0}, "on_each_pair's_order": {"agree": 13, "disagree": 0, "too_close_to_tell": 2}, "mean_difference": 0.783, "mean_absolute_difference_as_percent_of_the_mean_size": 9.2, "mean_absolute_difference_in_changes_between_members_as_percent_of_their_mean_size": 9.2}, "r²SCAN-D4 against ωB97M-V": {"on_each_member's_sign": {"agree": 6, "disagree": 0}, "on_each_pair's_order": {"agree": 13, "disagree": 0, "too_close_to_tell": 2}, "mean_difference": 16.2, "mean_absolute_difference_as_percent_of_the_mean_size": 26.1, "mean_absolute_difference_in_changes_between_members_as_percent_of_their_mean_size": 18.3}, "ωB97M(2) against ωB97M-V": {"on_each_member's_sign": {"agree": 6, "disagree": 0}, "on_each_pair's_order": {"agree": 13, "disagree": 0, "too_close_to_tell": 2}, "mean_difference": -4.65, "mean_absolute_difference_as_percent_of_the_mean_size": 7.5, "mean_absolute_difference_in_changes_between_members_as_percent_of_their_mean_size": 5.9}, "CCSD(T) against ωB97M-V": {"on_each_member's_sign": {"agree": 6, "disagree": 0}, "on_each_pair's_order": {"agree": 13, "disagree": 0, "too_close_to_tell": 2}, "mean_difference": -12.4, "mean_absolute_difference_as_percent_of_the_mean_size": 19.9, "mean_absolute_difference_in_changes_between_members_as_percent_of_their_mean_size": 10.8}}}, {"quantity": "the saddle point's enthalpy over the separate reactants at 298 K, in kJ/mol", "methods_and_checks": ["Single points, in Gaussian bases, on PBE0-D3(BJ) structures, with shared vibrational and spin–orbit terms. CCSD(T) is in a triple-zeta basis, with MP2's correction to quadruple zeta. A member may never have been made. The check that follows covers only the members that are marked as within it. A check on 9 measured activation energies (of β-hydride elimination from alkyls of B, Al and Ga, and of the decay of SiH4, Si2H6 and GeH4) missed its marks, as only 5 gave a saddle in PBE0. With ωB97M-V added for such saddles, 9 of the same cases give one, and ωB97M-V is off by a mean of 10 kJ/mol (6.3%), and most on Si2H6, whose saddle lies under its products. Its changes between like molecules are 83% off, and too few are clear for a verdict. Any complex of the two reactants isn't calculated here. Where a Lewis acid meets a base such as NH3 or H2O, the barrier from their complex can be higher by 100 kJ/mol or more."], "members": [{"member": "TaF5", "note": "In enthalpy the saddle lies below the separate products, so parting those takes more than this barrier.", "ωB97M-V": 43.4, "PBE0-D3(BJ)": 39.9, "r²SCAN-D4": 45.3, "ωB97M(2)": 41.8, "CCSD(T)": 45.5}, {"member": "MoF5", "note": "The saddle lies below the separate reactants, which first bind to each other.", "ωB97M-V": -3.8, "PBE0-D3(BJ)": -8.1, "r²SCAN-D4": -8.3, "ωB97M(2)": -2.8, "CCSD(T)": -11.1}, {"member": "WF5", "note": "PBE0-D3(BJ) gave no saddle here that could be followed down to both sides, so for this barrier the structures and vibrations of the saddle and the reactants are ωB97M-V's. The saddle lies below the separate reactants, which first bind to each other.", "ωB97M-V": -12.8, "PBE0-D3(BJ)": -15.5, "r²SCAN-D4": -15.8, "ωB97M(2)": -13.4, "CCSD(T)": -12.8}, {"member": "IrF5", "note": "The saddle lies below the separate reactants, which first bind to each other. The saddle is a triplet, and leads to products of that spin or to their complex. Reaching the singlet product needs a change of spin, and a saddle in that spin may lie lower. The methods disagree on the spin of IrF4(NH2): the triplet is lower in r²SCAN-D4. Every value is for the singlet.", "ωB97M-V": -115.8, "PBE0-D3(BJ)": -118.1, "r²SCAN-D4": -117.9, "ωB97M(2)": -116.7, "CCSD(T)": -120.8}], "agreement": {"margin": 4.0, "all methods": {"on_each_member's_sign": {"agree": 3, "disagree": 0, "too_close_to_tell": 1}, "on_each_pair's_order": {"agree": 5, "disagree": 0, "too_close_to_tell": 1}}, "PBE0-D3(BJ) against ωB97M-V": {"on_each_member's_sign": {"agree": 3, "disagree": 0, "too_close_to_tell": 1}, "on_each_pair's_order": {"agree": 6, "disagree": 0}, "mean_difference": -3.2, "mean_absolute_difference_as_percent_of_the_mean_size": 7.3, "mean_absolute_difference_in_changes_between_members_as_percent_of_their_mean_size": 1.4}, "r²SCAN-D4 against ωB97M-V": {"on_each_member's_sign": {"agree": 3, "disagree": 0, "too_close_to_tell": 1}, "on_each_pair's_order": {"agree": 6, "disagree": 0}, "mean_difference": -1.93, "mean_absolute_difference_as_percent_of_the_mean_size": 6.5, "mean_absolute_difference_in_changes_between_members_as_percent_of_their_mean_size": 4.1}, "ωB97M(2) against ωB97M-V": {"on_each_member's_sign": {"agree": 3, "disagree": 0, "too_close_to_tell": 1}, "on_each_pair's_order": {"agree": 6, "disagree": 0}, "mean_difference": -0.525, "mean_absolute_difference_as_percent_of_the_mean_size": 2.3, "mean_absolute_difference_in_changes_between_members_as_percent_of_their_mean_size": 1.7}, "CCSD(T) against ωB97M-V": {"on_each_member's_sign": {"agree": 3, "disagree": 0, "too_close_to_tell": 1}, "on_each_pair's_order": {"agree": 5, "disagree": 0, "too_close_to_tell": 1}, "mean_difference": -2.55, "mean_absolute_difference_as_percent_of_the_mean_size": 8.2, "mean_absolute_difference_in_changes_between_members_as_percent_of_their_mean_size": 6.8}}}]}